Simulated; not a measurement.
{"formula": "Cu4In3Sn", "space_group": "Pmm2", "property": "Bader charges", "method": {"name": "r²SCAN, with Bader's analysis of the density", "program": "our DFT code", "known_error": "In our tests on over 100 crystals, our DFT code's and VASP's mean charges of an element differed by 0.01 e in the median, and by about 0.3 e at most, in perchlorates, where our DFT code's match a calculation with all the electrons."}, "notes": ["A Bader charge is not an oxidation state: in a salt it's usually smaller, and in an alloy it also counts how the atoms share the space.", "Our own script averages the atoms' charges, and gives any maximum of the density on a bond between two like atoms of a non-metal or metalloid to those atoms.", "Electrons between the atoms, as in an electride, count as an atom's unless the density has a maximum there.", "The values leave out spin–orbit coupling.", "The remaining notes are on the crystal's structure and ground state.", "r²SCAN puts grey tin, the reference for Sn, about 0.1 eV per atom too far below white tin, the metal (against the real difference in Mehl et al., arXiv:2010.07168). So a metal's formation energy can be about 0.1 eV too high for each Sn atom, as our fit to measured intermetallics also finds, with a wide scatter. That changes its energy above the hull only where elemental Sn is a competing phase."], "values": {"mean_charges_e": {"Cu": -0.32, "In": 0.35, "Sn": 0.23}, "mean_basin_volumes_Å3": {"Cu": 15.0, "In": 19.9, "Sn": 21.6}}, "structure": {"cell": {"a": 3.547, "b": 4.101, "c": 9.711}, "sites": [["Cu", "1a", 0, 0, 0], ["Cu", "1b", 0, 0.5, 0.1492], ["Cu", "1c", 0.5, 0, 0.5029], ["Cu", "1d", 0.5, 0.5, 0.652], ["In", "1a", 0, 0, 0.7204], ["In", "1b", 0, 0.5, 0.4283], ["In", "1c", 0.5, 0, 0.2259], ["Sn", "1d", 0.5, 0.5, 0.9301]], "relaxed_in": "r²SCAN", "starting_structure": "a guess, made by putting other elements into another crystal's structure, and relaxing or resizing it with learned potentials"}, "ground_state": {"method": "r²SCAN", "program": "our DFT code", "energy_above_hull_meV_per_atom": 77, "magnetic_order": "none"}, "run_times": {"this_property": ["Our DFT code, r²SCAN single point with Bader charges (8 atoms, 616 k-points): 56 s on 4 vCPUs (AMD EPYC)."]}}